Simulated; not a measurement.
{"material": "Ti(0001) on SiO₂(101) (α-cristobalite structure)", "family": "metal films on ceramics with which they would react", "design": {"metal": "Ti(0001)", "substrate": "cristobalite-SiO2(101)"}, "interface": "Ti(0001) on SiO₂(101) (α-cristobalite structure)", "metal_structure": "hcp", "model": "A clean film on a clean face, at 0 K. It is strained to a common cell with at least six of its atoms to a layer, and never to a smaller one or a multiple of that, even where the two lattices match, so it usually meets the face at many different sites. The work of adhesion is the work to part them, or twice the metal's surface energy if that is less. The contact angle follows from it by the Young–Dupré equation.", "method": "r²SCAN+rVV10 with PAW, in the DFT code. The learned potential PET-MAD searched for the face's reconstruction and the film's placing, and DFT relaxed the lowest that it found, with the ceramic's lower half held and the film's outer layers rigid. There is no dipole correction. The search had left different reconstructions on the slab's top and its underside, and the film was laid on each. The first is the top's, and the second is the underside's, copied to the top. The work is counted from the more stable interface, which is the second, to the lower of the two bare slabs and of the two free films. The structures, the distances and the work before the sides relax are that interface's. The ceramic's surface energy is that of a slab with the lower of those two reconstructions on both sides, by r²SCAN+rVV10, with its own PAW datasets and a smooth cutoff centred on 540 eV. The metal's surface energy is for the film's own strain, by r²SCAN+rVV10, with its own PAW datasets and a smooth cutoff centred on 360 eV. The crystal was strained in the plane as the film is, and its planes' spacing was relaxed. A slab of eight such planes, with one cell in the plane and so no room to reconstruct, was relaxed along its normal, and counted from that crystal. Left free, its planes had moved sideways by under 0.5 Å. With no strain that method gives 2.40 J/m², against 2.40 at 450 eV in the DFT code. Each material's crystal and the ceramic's surface energy were calculated once beforehand, and aren't among this design's timed runs. The crystals are from the DFT code.", "check_against_measurements": {"summary": "This method failed its check. On 45 pairs that would react, changes in the work of adhesion were 1.3 J/m² from those of liquid drops, mostly read at second hand, where 0.45 was allowed and predicting none gives 0.94. Under half of the large changes had the right sign. The drops' works were divided by 0.78, for temperature. A real drop lies on the products of its reaction, while this film lies on the unreacted crystal. The angle was not scored, and the height and any barrier are unchecked.", "properties": {}}, "caution": "Some of these results are doubtful; see the notes after them.", "work_of_adhesion_J_per_m2": 1.71, "work_to_part_J_per_m2": 1.71, "work_to_part_before_sides_relax_J_per_m2": 3.75, "work_to_part_by_PET_MAD_J_per_m2": 1.53, "given_back_as_sides_relax_J_per_m2": {"film": 0.07, "ceramic": 1.98}, "contact_angle_degrees": 109, "metal_surface_energy_J_per_m2": 2.55, "ceramic_surface_energy_mean_of_both_faces_J_per_m2": 0.78, "first_layer_above_highest_ceramic_atom_angstrom": 1.23, "first_layer_to_nearest_ceramic_atom": {"Ti–O": {"least_angstrom": 2.01, "mean_angstrom": 2.59, "film_atoms": 6, "film_atoms_near_the_least": 4, "near_means_within_angstrom": 0.35}, "Ti–Si": {"least_angstrom": 2.69, "mean_angstrom": 3.38, "film_atoms": 6, "film_atoms_near_the_least": 3, "near_means_within_angstrom": 0.35}}, "in_the_top_angstrom_of_a_cell_of_the_bare_face": "1 O, for the reconstruction under the film", "area_angstrom2": 40.8, "film_principal_strains": [-0.0344, -0.051], "angle_as_laid_between_film_shortest_in_plane_bond_and_face_shortest_repeat_degrees": 29.6, "k_mesh": [5, 3, 1], "electron_barrier_with_HSE06_edges_eV": 2.48, "ceramic_HSE06_gap_on_its_mesh_eV": 7.63, "barrier_range_over_the_middle_atoms_eV": 0.27, "barrier_definition": "The bulk's HSE06 conduction edge, lined up on the electrostatic potential at the slab's middle atoms, less the slab's r²SCAN+rVV10 Fermi level. The range is the span of those atoms' line-ups. That span is between single sites of a thin, relaxed slab, and isn't the mean's error. In 173 test designs the innermost atoms alone moved the mean by at most about 0.25 eV.", "crystals": ["SiO₂ is indexed in P41212, with a = 4.897 Å, c = 6.746 Å, as DFT relaxed it. It started from the Crystallography Open Database's entry 9009686, which PET-MAD relaxed first."], "structure_relaxed_by_PET_MAD": {"cell_angstrom": [[0.0, 4.897, 0.0], [-8.336, 0.0, 0.0], [0.0, 0.0, 35.421]], "elements": ["O", "O", "Si", "O", "Si", "O", "O", "Si", "O", "Si", "O", "O", "O", "O", "Si", "O", "Si", "O", "O", "Si", "O", "Si", "O", "O", "O", "O", "Si", "O", "Si", "O", "O", "Si", "O", "Si", "O", "O", "O", "O", "Si", "O", "Si", "O", "O", "Si", "O", "Si", "O", "O", "Ti", "Ti", "Ti", "Ti", "Ti", "Ti", "Ti", "Ti", "Ti", "Ti", "Ti", "Ti", "Ti", "Ti", "Ti", "Ti", "Ti", "Ti", "Ti", "Ti", "Ti", "Ti", "Ti", "Ti"], "positions_angstrom": [[-5.527, 2.805, 5.5], [-7.74, 1.498, 6.55], [-0.417, 0.959, 7.697], [-0.844, 4.324, 7.425], [-4.929, 3.761, 6.72], [-5.401, 0.38, 6.678], [-5.673, 2.808, 7.857], [-6.161, 1.785, 6.639], [-1.748, 1.863, 7.692], [-2.122, 3.423, 7.845], [-3.333, 3.756, 6.838], [-7.99, 1.087, 9.103], [-2.543, 3.732, 9.364], [-5.753, 1.016, 10.438], [-7.338, 0.741, 10.53], [-7.6, 4.087, 10.88], [-2.906, 3.867, 10.928], [-3.278, 0.513, 11.217], [-4.184, 2.96, 11.312], [-4.594, 1.408, 11.488], [-8.035, 1.65, 11.67], [-0.061, 3.191, 11.965], [-1.648, 3.438, 11.833], [-5.151, 1.17, 13.003], [-7.933, 3.557, 13.474], [-2.979, 1.31, 14.443], [-4.554, 0.952, 14.474], [-4.735, 4.318, 14.962], [-0.048, 3.954, 14.96], [-0.498, 0.606, 15.039], [-1.296, 3.059, 15.475], [-1.755, 1.516, 15.461], [-5.329, 1.857, 15.576], [-5.572, 3.396, 15.984], [-7.139, 3.744, 15.968], [-2.275, 1.118, 16.943], [-5.056, 3.634, 17.506], [-1.148, 1.329, 19.308], [-2.501, 0.948, 18.508], [-2.891, 4.329, 18.892], [-6.77, 3.239, 20.397], [-7.715, -0.684, 19.45], [-6.872, 1.807, 19.583], [-8.1, 0.805, 19.91], [-3.716, 1.879, 19.019], [-4.206, 3.4, 18.835], [-5.171, 3.771, 20.134], [-8.201, 0.777, 21.574], [-2.499, 3.995, 23.017], [-1.073, 6.582, 22.9], [-5.049, 4.004, 22.242], [-3.848, 6.519, 22.969], [-7.848, 4.066, 22.814], [-6.599, 6.586, 22.735], [-3.864, 4.939, 25.165], [-2.445, 7.323, 25.256], [-6.541, 4.992, 25.052], [-5.249, 7.497, 25.04], [-1.019, 4.89, 25.126], [-7.99, 7.339, 25.143], [-2.424, 4.044, 27.608], [-1.035, 6.492, 27.608], [-5.203, 4.044, 27.608], [-3.814, 6.492, 27.608], [-7.981, 4.044, 27.608], [-6.592, 6.492, 27.608], [-3.814, 4.86, 29.921], [-2.424, 7.308, 29.921], [-6.592, 4.86, 29.921], [-5.203, 7.308, 29.921], [-1.035, 4.86, 29.921], [-7.981, 7.308, 29.921]]}, "structure_relaxed_by_DFT": {"cell_angstrom": [[0.0, 4.897, 0.0], [-8.336, 0.0, 0.0], [0.0, 0.0, 35.421]], "elements": ["O", "O", "Si", "O", "Si", "O", "O", "Si", "O", "Si", "O", "O", "O", "O", "Si", "O", "Si", "O", "O", "Si", "O", "Si", "O", "O", "O", "O", "Si", "O", "Si", "O", "O", "Si", "O", "Si", "O", "O", "O", "O", "Si", "O", "Si", "O", "O", "Si", "O", "Si", "O", "O", "Ti", "Ti", "Ti", "Ti", "Ti", "Ti", "Ti", "Ti", "Ti", "Ti", "Ti", "Ti", "Ti", "Ti", "Ti", "Ti", "Ti", "Ti", "Ti", "Ti", "Ti", "Ti", "Ti", "Ti"], "positions_angstrom": [[-5.527, 2.805, 5.5], [-7.74, 1.498, 6.55], [-0.417, 0.959, 7.697], [-0.844, 4.324, 7.425], [-4.929, 3.761, 6.72], [-5.401, 0.38, 6.678], [-5.673, 2.808, 7.857], [-6.161, 1.785, 6.639], [-1.748, 1.863, 7.692], [-2.122, 3.423, 7.845], [-3.333, 3.756, 6.838], [-7.99, 1.087, 9.103], [-2.543, 3.732, 9.364], [-5.753, 1.016, 10.438], [-7.338, 0.741, 10.53], [-7.6, 4.087, 10.88], [-2.906, 3.867, 10.928], [-3.278, 0.513, 11.217], [-4.184, 2.96, 11.312], [-4.594, 1.408, 11.488], [-8.035, 1.65, 11.67], [-0.061, 3.191, 11.965], [-1.648, 3.438, 11.833], [-5.164, 1.16, 12.986], [-7.93, 3.562, 13.462], [-2.985, 1.328, 14.39], [-4.557, 0.952, 14.468], [-4.736, 4.314, 14.936], [-0.05, 3.962, 14.957], [-0.512, 0.611, 15.01], [-1.3, 3.06, 15.448], [-1.774, 1.517, 15.442], [-5.338, 1.862, 15.552], [-5.566, 3.402, 15.984], [-7.134, 3.762, 15.95], [-2.335, 1.106, 16.889], [-5.039, 3.64, 17.486], [-1.121, 1.338, 19.199], [-2.503, 0.945, 18.479], [-2.874, 4.318, 18.841], [-6.775, 3.274, 20.364], [-7.684, -0.651, 19.384], [-6.88, 1.838, 19.563], [-8.097, 0.82, 19.867], [-3.724, 1.871, 18.976], [-4.196, 3.402, 18.834], [-5.161, 3.784, 20.108], [-8.247, 0.772, 21.512], [-2.438, 4.055, 22.935], [-1.096, 6.594, 22.841], [-5.03, 4.022, 22.271], [-3.883, 6.535, 22.885], [-7.859, 4.095, 22.812], [-6.609, 6.621, 22.712], [-3.856, 4.91, 25.066], [-2.425, 7.309, 25.159], [-6.484, 5.014, 24.985], [-5.273, 7.52, 24.999], [-0.994, 4.917, 25.074], [-8.005, 7.34, 25.103], [-2.428, 4.015, 27.55], [-1.038, 6.463, 27.55], [-5.206, 4.015, 27.55], [-3.817, 6.463, 27.55], [-7.985, 4.015, 27.55], [-6.596, 6.463, 27.55], [-3.817, 4.831, 29.863], [-2.428, 7.279, 29.863], [-6.596, 4.831, 29.863], [-5.206, 7.279, 29.863], [-1.038, 4.831, 29.863], [-7.985, 7.279, 29.863]]}, "notes_on_the_results": {"warnings": ["The ceramic's top, from which the height is taken, is at its highest O, and 0.57 Å above the bare face's. Of the atoms in its outer 1 Å, 2 of 2 O have risen by 0.23 to 0.57 Å and 1 of 1 Si has risen by 0.57 Å.", "The ceramic itself would cleave for less than the work of adhesion, at 1.56 J/m².", "The face's reconstructions come from short searches, so the film or the bare face may prefer yet another.", "To fit the cell, the film's area is reduced by over 5%. The metal's surface energy is that strained film's. The comparison with measurements used unstrained ones, so it doesn't test this one.", "The work to part, the contact angle and any cap on the work of adhesion are the strained film's too. A thick film or a drop would shed the strain, and its values would need a less strained cell.", "By PET-MAD's energies of known phases, these two would react, by 0.65 eV an atom. This is their contact before any new phase has grown."]}, "run_times": ["search of a film's placings with PET-MAD (72 atoms): 144 s on 16 vCPUs (AMD EPYC).", "r²SCAN+rVV10 relaxation of a slab, 6 runs (24 to 72 atoms): 40 to 1,046 s each on 16 vCPUs (Intel Xeon).", "r²SCAN+rVV10 single point of a bare slab, 2 runs (48 atoms): 36 to 46 s each on 16 vCPUs (Intel Xeon).", "r²SCAN+rVV10 single point of a bare film in the DFT code, 2 runs (24 atoms): 29 to 63 s each on 16 vCPUs (Intel Xeon).", "r²SCAN+rVV10 single point of a joined cell, 2 runs (72 atoms): 31 to 54 s each on 16 vCPUs (AMD EPYC, Intel Xeon).", "r²SCAN+rVV10 single point of a crystal (12 atoms): 40 s on 16 vCPUs (Intel Xeon).", "HSE06 single point of a crystal (12 atoms): 16 s on 16 vCPUs (Intel Xeon).", "search of a film's placings with PET-MAD (72 atoms): 113 s on 16 vCPUs (AMD EPYC).", "r²SCAN+rVV10 relaxation of a joined cell (72 atoms): 296 s on 16 vCPUs (Intel Xeon).", "r²SCAN+rVV10 relaxation of a bare slab, 3 runs (48 atoms): 57 to 274 s each on 16 vCPUs (AMD EPYC, Intel Xeon).", "r²SCAN+rVV10 relaxation of a bare film in the DFT code, 2 runs (24 atoms): 59 to 178 s each on 16 vCPUs (AMD EPYC, Intel Xeon).", "r²SCAN+rVV10 relaxation of a metal's crystal and slab, 4 runs (2 to 8 atoms): 16 to 29 s each on 16 vCPUs (AMD EPYC, Intel Xeon)."]}